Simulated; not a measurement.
{"formula": "Ta(O2)F5", "space_group": "Imm2", "property": "refractive index and optical absorption", "method": {"name": "r²SCAN+rVV10 by independent particles, moved to HSE06's gap, without excitons, local fields, phonons or spin–orbit coupling", "program": "dft", "known_error": "We have no test on magnets, and in our tests on 54 other crystals with direct gaps over 1.2 eV, it missed the refractive index measured below the gap by 3% on average."}, "notes": ["In a magnet one shift for all transitions is crude, and those within an ion's own shell, which colour many such crystals, are missing. Local fields would lower the index and the absorption most for light polarised perpendicular to its chains.", "Spin–orbit coupling, which is left out, narrows the band gap by an estimated 0.13 eV, and may move the onsets by as much.", "The onsets share the error of HSE06's gap. We have no test on such magnets, and in our tests on 44 magnetic insulators of 3d metals HSE06 missed the measured gap by 0.7 eV on average.", "The remaining notes are on the crystal's structure and ground state.", "Where the moments lie on non-metals, the gap in r²SCAN+rVV10 can be far narrower than a hybrid functional's.", "With spin–orbit coupling a gap in r²SCAN+rVV10 is usually too narrow, so it needn't be nearer the real one than the gap without.", "r²SCAN+rVV10 can choose the wrong magnetic order, or give one to a crystal that really has none."], "caution": "Some of these results are doubtful; see the notes after them.", "values": {"refractive_index_at_long_wavelengths": 1.49, "electronic_permittivity": 2.22, "refractive_index_at_589_nm": 1.5, "refractive_index_at_589_nm_by_polarisation": {"along a": 1.5, "along b": 1.5, "along c": 1.51}, "birefringence_at_long_wavelengths": 0.01, "birefringence_at_589_nm": 0.011, "abbe_number": 61, "onset_of_direct_absorption_at_1_per_μm_eV": 4.86, "onset_above_band_gap_eV": 0.0, "onset_of_direct_absorption_at_10_per_μm_eV": 8.29, "direct_absorption_at_589_nm_per_μm": 0, "efficiency_of_an_ideal_solar_cell_0.5_μm_thick_by_direct_absorption_percent": 0.0}, "structure": {"cell": {"a": 7.182, "b": 8.109, "c": 4.161}, "sites": [["Ta", "2a", 0, 0, 0], ["O", "2b", 0, 0.5, 0.0854], ["O", "2b", 0, 0.5, 0.7954], ["F", "2a", 0, 0, 0.4587], ["F", "8e", 0.1803, 0.1599, 0.9228]], "relaxed_in": "r²SCAN+rVV10", "starting_structure": "a calculated one from the Alexandria database"}, "ground_state": {"method": "r²SCAN+rVV10", "program": "dft", "energy_above_hull_meV_per_atom": 80, "magnetic_order": "antiferromagnetic"}, "notes_on_the_results": {"notes": ["Every transition is moved up by 1.57 eV, which makes the least direct gap 4.86 eV, as in HSE06. That is also its band gap.", "The transition across r²SCAN+rVV10's least direct gap is weak: its Kane energy 2|p|²/m is 0.02 eV, as a mean over polarisations (0.00 along a, 0.00 along b and 0.05 along c). Several states lie at each end, and the Kane energy is summed over those at one end. No transition at that point up to 3.0 eV higher has a mean Kane energy of 1 eV.", "Some polarisation reaches 1 per μm at 4.86 eV, but from 4.96 to 5.64 eV none does, and only at 5.81 eV do they all. By axis, it is first reached at 5.65 eV along a, 5.79 eV along b and 4.86 eV along c. In between, the strongest absorption falls back to 0.05 per μm, at 5.74 eV.", "Up to 12 eV, the mean ε₂, smoothed by 0.1 eV, has peaks of 6.3 at 9.4 eV and 1.1 at 11.0 eV.", "A weaker band lies below the main absorption, and the onset at 1 per μm may be either's."]}, "run_times": {"this_property": ["HSE06 single point with band energies (16 atoms, 30 k-points, bands at 5 k-points, spin-polarised): 59 s on 16 vCPUs (AMD EPYC).", "r²SCAN+rVV10 single point with independent-particle optics, 2 runs (16 atoms, 180 k-points, spin-polarised): 35 s (1 k-point for the optics, 37 empty bands) and 8.7 min (61 empty bands, k·p interpolation between the k-points) on 16 vCPUs (AMD EPYC).", "Together these used 2.7 vCPU-hours."]}}